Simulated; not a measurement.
{"material": "amorphous SiO₂/largely crystalline HfO₂ with an oxide layer of 50% Ag and 50% Ba", "family": "dipole layers between amorphous silica and largely crystalline hafnia", "design": {"dopant": "Ag", "codopant": "Ba", "share": 50}, "added_cations_1e14_per_cm2": {"Ag": 3.63, "Ba": 3.63}, "method": "Learned potentials made this structure. NEP89 quenched the two films, and PET-MAD relaxed them, and then, with every mass set to 25 u, melted the middle of the stack at 5000 K, held it at 3200 K for 4.5 ps, cooled it to 1400 K in 9 ps and then to 100 K, and relaxed it. r²SCAN at 500 eV (PAW, Γ point, dipole correction) then relaxed it for up to 12 steps, towards 0.12 eV/Å. Atoms tagged 0 stayed where the potentials put them, and those tagged 2 moved as one body. The undoped stacks' and crystalline oxides' values were calculated beforehand in the DFT code, with the same PAW files. A threshold shift is the vacuum step of a blank, which is the same stack with a layer of HfO₂, less this stack's.", "check_against_measurements": "This method missed its check: for six elements, differences between mean shifts were 0.32 V off, where 0.25 was allowed and predicting no change gives 0.44. That supports a large change's direction, and not its size. The other quantities are unchecked. No measured shift was compared for Ag. No measured shift was compared for Ba.", "limits": "There is no silicon channel, gate metal or fixed charge, and the layer was put at the interface by hand. The potentials have no explicit long-range electrostatics. PET-MAD's energies favour large dipoles more than r²SCAN's do, so it probably exaggerates differences between layers. The slab's free faces can set its gap. The melt's height is fixed by an assumed volume for each oxide, which the added thickness mostly repeats.", "note": "This is one small glass. Its step scatters from glass to glass by 0.6 to 1.2 V, depending on the layer, so only the mean of many is a prediction. A state's shares are as the DFT code divides it among the atoms, and another division would give other shares.", "zero_of_the_shifts": "The blank only adds HfO₂ to HfO₂, which should shift nothing, yet its vacuum step lies 0.26 ± 0.05 V from that of the stack with no layer, for an unknown cause. So the zero of these shifts is unsure by about that much, and those from the blank were mostly more negative than the measured ones.", "threshold_shift_of_all_cells_V": {"mean": -1.157, "standard_error": 0.089, "cells": 121, "mean_from_the_stack_with_no_layer": -0.899}, "r2SCAN": {"vacuum_step_hafnia_less_silica_eV": 0.616, "slab_gap_eV": 2.289, "highest_filled_state_shares": {"O": 0.45, "Si": 0.0, "Hf": 0.03, "Ba": 0.01, "Ag": 0.51}, "lowest_empty_state_shares": {"O": 0.49, "Si": 0.08, "Hf": 0.0, "Ba": 0.02, "Ag": 0.41}, "threshold_shift_V": -1.632, "largest_force_left_eV_per_angstrom": 1.224, "dopants": {"Ag": {"effective_coordination_number": 2.8, "oxygen_bond_angstrom": 2.272, "share_of_its_oxygens_on_Si": 0.67, "share_of_its_oxygens_on_Hf": 0.33}, "Ba": {"effective_coordination_number": 5.46, "oxygen_bond_angstrom": 2.704, "share_of_its_oxygens_on_Si": 0.35, "share_of_its_oxygens_on_Hf": 0.74}}, "Si_O_Si_bridges": 42, "oxygens_on_one_Si": 12, "O_O_bonds": 0}, "structure_from_the_learned_potentials": {"cell_angstrom": [10.5, 10.5, 29.0], "elements": "O Si O O O Si Si Si Si O O Si O O O O Si O O O O O O Si O Si O O O O O Si O O O O Si O O Si O O Si O Si Si O O O Si Si Si Si O Si Si O Si O O O Si Si O O O O O O O O O O Hf O O O Hf Hf Hf O O O Hf O O O O Hf Hf Hf Hf O Hf Hf O O O O O Hf Hf O O O Hf Hf Hf O O O O O O O Hf O O O O O O O Hf O O Hf Hf Hf O O Hf O O O O Hf O O O O O O Hf O Ba Ag O O Ag Ba Ba Ag O Ag O O Ba", "tags": "10011101111111000001100011010111011110101011100001010001110100000111000122221112212121111111212211222121222122221112111221121212211122112211221211111111111111", "positions_angstrom": [[4.916, 8.953, 9.926], [4.524, 10.298, 5.753], [1.972, 4.996, 6.299], [3.358, 0.311, 9.55], [8.691, 7.061, 12.642], [5.413, 10.355, 19.318], [3.104, 3.962, 6.869], [10.051, 7.388, 13.592], [4.312, 8.738, 11.489], [0.891, 8.345, 10.213], [5.985, 6.572, 19.685], [1.13, 9.226, 11.546], [2.998, 2.082, 11.485], [7.32, 2.824, 10.255], [4.598, 0.019, 7.391], [3.506, 0.895, 5.09], [0.924, 6.164, 6.764], [7.426, 4.479, 6.146], [9.435, 8.549, 8.463], [9.382, 7.887, 14.96], [4.228, 7.111, 11.596], [1.912, 10.171, 6.694], [0.801, 6.593, 8.333], [9.848, 1.529, 6.097], [0.391, 8.582, 12.812], [8.374, 6.209, 11.322], [3.828, 8.836, 5.529], [5.537, 1.17, 11.112], [4.62, 3.964, 6.202], [1.943, 1.446, 19.287], [4.698, 4.773, 10.629], [10.372, 7.539, 9.276], [3.237, 8.404, 8.047], [6.804, 2.644, 12.996], [6.761, 6.265, 11.167], [5.229, 5.296, 13.174], [4.062, 1.524, 10.462], [7.57, 10.186, 7.346], [9.878, 2.476, 10.166], [2.565, 8.672, 6.573], [8.302, 1.049, 11.927], [9.697, 3.078, 6.504], [6.876, 1.952, 11.575], [5.2, 9.403, 12.605], [5.267, 5.884, 11.676], [2.15, 1.126, 5.973], [9.974, 0.565, 7.41], [9.91, 5.659, 6.38], [6.497, 2.114, 6.733], [4.672, 4.105, 9.178], [7.138, 0.727, 6.162], [9.534, 0.974, 10.847], [8.919, 4.444, 6.852], [8.658, 4.427, 8.47], [4.135, 9.626, 8.676], [8.681, 3.65, 9.935], [2.74, 9.294, 11.71], [4.705, 5.365, 14.73], [6.092, 4.233, 8.348], [0.398, 0.211, 11.272], [2.488, 2.455, 6.868], [8.942, 10.105, 8.228], [6.124, 3.7, 6.805], [1.508, 7.546, 6.09], [8.492, 1.073, 5.318], [8.87, 4.649, 11.203], [8.745, 0.18, 9.691], [9.237, 6.796, 10.11], [3.309, 4.565, 8.334], [6.03, 0.002, 5.217], [0.724, 1.404, 5.24], [4.441, 2.527, 9.252], [3.61, 2.769, 22.092], [5.36, 3.885, 22.374], [0.113, 5.295, 21.892], [5.353, 5.256, 23.843], [1.071, 3.648, 16.497], [7.249, 8.118, 19.44], [4.483, 0.705, 16.239], [7.113, 1.302, 23.483], [7.111, 0.046, 21.901], [8.958, 8.995, 20.337], [1.859, 0.006, 23.855], [4.879, 7.986, 16.996], [7.107, 8.019, 22.084], [7.242, 4.996, 17.509], [1.387, 6.26, 19.425], [9.424, 1.304, 19.57], [7.568, 1.645, 20.062], [3.33, 5.792, 19.643], [0.032, 7.654, 19.767], [3.004, 3.6, 16.338], [3.598, 5.296, 21.892], [8.539, 2.088, 14.073], [8.864, 3.884, 22.377], [8.857, 5.259, 23.844], [8.505, 3.714, 20.309], [5.192, 4.026, 20.2], [8.865, 0.006, 23.853], [5.36, 0.007, 23.857], [5.358, 9.137, 22.384], [3.657, 2.632, 19.525], [3.607, 0.045, 21.9], [5.146, 1.274, 20.043], [0.112, 2.769, 22.094], [3.604, 6.547, 23.477], [1.861, 3.886, 22.38], [0.534, 0.123, 19.685], [0.112, 0.047, 21.896], [0.106, 8.021, 22.087], [5.364, 2.449, 23.903], [1.853, 7.7, 23.907], [8.328, 3.359, 15.588], [5.184, 4.073, 15.617], [10.232, 2.622, 13.38], [3.612, 1.3, 23.483], [3.359, 4.418, 18.187], [4.498, 9.345, 15.552], [0.332, 6.023, 13.764], [1.863, 2.449, 23.91], [5.358, 7.697, 23.905], [8.754, 6.594, 19.309], [4.177, 2.237, 17.568], [7.105, 6.55, 23.473], [7.029, 10.437, 19.011], [7.103, 5.295, 21.888], [6.682, 3.222, 16.656], [8.858, 9.137, 22.38], [0.112, 1.298, 23.484], [4.54, 10.032, 17.994], [0.114, 9.111, 18.309], [7.027, 4.901, 19.485], [7.114, 2.77, 22.09], [8.854, 7.699, 23.904], [8.951, 0.374, 14.873], [6.251, 1.346, 15.787], [1.856, 9.137, 22.38], [3.606, 8.02, 22.093], [6.769, 8.199, 17.503], [2.273, 3.929, 20.331], [1.857, 5.257, 23.854], [8.862, 2.45, 23.91], [5.424, 9.041, 20.256], [0.106, 6.551, 23.477], [5.199, 6.723, 15.417], [0.201, 3.702, 19.02], [1.48, 1.727, 9.195], [1.554, 9.012, 20.347], [3.108, 5.023, 14.82], [3.798, 0.648, 13.35], [7.024, 9.043, 14.412], [9.569, 5.601, 16.174], [0.67, 1.589, 15.326], [3.67, 7.139, 18.235], [9.815, 9.87, 16.509], [3.078, 1.793, 15.222], [6.92, 2.713, 18.567], [1.614, 4.08, 12.77]]}, "structure_after_r2SCAN": {"cell_angstrom": [10.5, 10.5, 29.0], "elements": "O Si O O O Si Si Si Si O O Si O O O O Si O O O O O O Si O Si O O O O O Si O O O O Si O O Si O O Si O Si Si O O O Si Si Si Si O Si Si O Si O O O Si Si O O O O O O O O O O Hf O O O Hf Hf Hf O O O Hf O O O O Hf Hf Hf Hf O Hf Hf O O O O O Hf Hf O O O Hf Hf Hf O O O O O O O Hf O O O O O O O Hf O O Hf Hf Hf O O Hf O O O O Hf O O O O O O Hf O Ba Ag O O Ag Ba Ba Ag O Ag O O Ba", "tags": "10011101111111000001100011010111011110101011100001010001110100000111000122221112212121111111212211222121222122221112111221121212211122112211221211111111111111", "positions_angstrom": [[4.952, 8.947, 9.894], [4.524, 10.298, 5.753], [1.972, 4.996, 6.299], [3.368, 0.31, 9.54], [8.784, 6.946, 12.73], [6.139, 10.283, 19.298], [3.104, 3.962, 6.869], [10.224, 7.322, 13.55], [4.382, 8.739, 11.469], [1.019, 8.497, 10.059], [6.812, 6.545, 19.785], [1.217, 9.262, 11.471], [3.047, 2.117, 11.459], [7.311, 2.772, 10.234], [4.598, 0.019, 7.391], [3.506, 0.895, 5.09], [0.924, 6.164, 6.764], [7.426, 4.479, 6.146], [9.435, 8.549, 8.463], [9.628, 7.947, 14.903], [4.311, 7.116, 11.601], [1.912, 10.171, 6.694], [0.801, 6.593, 8.333], [9.848, 1.529, 6.097], [0.463, 8.476, 12.64], [8.451, 6.231, 11.331], [3.828, 8.836, 5.529], [5.541, 1.131, 11.085], [4.62, 3.964, 6.202], [2.686, 1.341, 19.119], [4.799, 4.816, 10.605], [10.447, 7.608, 9.274], [3.237, 8.404, 8.047], [6.828, 2.622, 12.962], [6.858, 6.421, 11.075], [5.516, 5.317, 13.103], [4.089, 1.504, 10.427], [7.57, 10.186, 7.346], [9.831, 2.46, 10.142], [2.565, 8.672, 6.573], [8.249, 0.911, 11.909], [9.697, 3.078, 6.504], [6.887, 1.897, 11.564], [5.327, 9.389, 12.551], [5.401, 5.934, 11.629], [2.15, 1.126, 5.973], [9.974, 0.565, 7.41], [9.91, 5.659, 6.38], [6.497, 2.114, 6.733], [4.684, 4.116, 9.181], [7.138, 0.727, 6.162], [9.55, 0.974, 10.892], [8.919, 4.444, 6.852], [8.658, 4.427, 8.47], [4.135, 9.626, 8.676], [8.65, 3.633, 9.928], [2.822, 9.311, 11.702], [5.161, 5.379, 14.705], [6.092, 4.233, 8.348], [0.435, 0.231, 11.298], [2.488, 2.455, 6.868], [8.942, 10.105, 8.228], [6.124, 3.7, 6.805], [1.508, 7.546, 6.09], [8.492, 1.073, 5.318], [8.818, 4.658, 11.158], [8.81, 0.161, 9.701], [9.445, 6.866, 10.252], [3.309, 4.565, 8.334], [6.03, 0.002, 5.217], [0.724, 1.404, 5.24], [4.458, 2.539, 9.242], [4.331, 2.681, 22.069], [6.081, 3.798, 22.35], [0.835, 5.208, 21.868], [6.075, 5.169, 23.819], [1.609, 3.474, 16.297], [7.994, 8.066, 19.394], [5.113, 0.65, 16.218], [7.834, 1.215, 23.46], [7.832, -0.042, 21.878], [9.681, 8.876, 20.311], [2.58, -0.082, 23.832], [5.578, 7.912, 16.972], [7.829, 7.932, 22.061], [7.533, 4.97, 17.552], [2.128, 6.185, 19.47], [10.165, 1.218, 19.541], [8.317, 1.561, 20.034], [4.019, 5.638, 19.638], [0.764, 7.579, 19.753], [3.594, 3.533, 16.273], [4.32, 5.209, 21.868], [8.627, 2.127, 14.033], [9.585, 3.796, 22.353], [9.578, 5.171, 23.82], [9.226, 3.649, 20.278], [5.846, 3.982, 20.112], [9.587, -0.081, 23.83], [6.082, -0.081, 23.833], [6.079, 9.049, 22.36], [4.335, 2.511, 19.489], [4.328, -0.043, 21.876], [5.879, 1.214, 20.003], [0.834, 2.682, 22.071], [4.325, 6.46, 23.454], [2.582, 3.799, 22.357], [1.269, 0.038, 19.6], [0.833, -0.041, 21.872], [0.828, 7.933, 22.064], [6.085, 2.362, 23.879], [2.574, 7.612, 23.883], [8.65, 3.482, 15.489], [5.667, 4.065, 15.539], [10.127, 2.612, 12.973], [4.333, 1.212, 23.46], [3.819, 4.242, 18.161], [5.159, 9.295, 15.543], [0.528, 5.985, 13.793], [2.584, 2.361, 23.887], [6.08, 7.609, 23.882], [9.531, 6.526, 19.102], [5.055, 2.265, 17.517], [7.827, 6.462, 23.449], [7.756, 10.343, 18.972], [7.824, 5.208, 21.864], [7.076, 3.189, 16.727], [9.58, 9.05, 22.356], [0.834, 1.21, 23.46], [5.25, 9.97, 17.979], [0.823, 9.027, 18.273], [7.68, 4.822, 19.531], [7.836, 2.682, 22.066], [9.575, 7.611, 23.88], [9.452, 0.547, 14.944], [6.817, 1.324, 15.598], [2.578, 9.05, 22.357], [4.327, 7.932, 22.07], [7.47, 8.071, 17.447], [2.969, 3.791, 20.328], [2.578, 5.17, 23.83], [9.583, 2.362, 23.886], [6.144, 8.969, 20.223], [0.828, 6.463, 23.453], [5.796, 6.705, 15.341], [0.912, 3.686, 18.965], [1.577, 2.307, 9.673], [2.271, 8.948, 20.308], [3.563, 5.085, 14.915], [4.187, 0.613, 13.412], [7.426, 9.157, 14.197], [9.672, 5.829, 16.329], [0.334, 1.832, 15.814], [4.478, 6.918, 18.202], [10.249, 9.705, 16.536], [3.731, 1.758, 15.234], [7.725, 2.615, 18.515], [1.747, 3.888, 13.181]]}, "run_times": ["melt and quench of 2 cells with the learned potential PET-MAD, 64 runs (158 atoms): 1,926 to 5,491 s each on 4 vCPUs (AMD EPYC, Intel Xeon).", "r²SCAN relaxation, 122 runs (158 atoms): 113 to 1,238 s each on 16 vCPUs (AMD EPYC, Intel Xeon).", "HSE06 single point, 3 runs (158 atoms): 436 to 869 s each on 16 vCPUs (AMD EPYC, Intel Xeon)."]}